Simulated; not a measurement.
{"formula": "NiIr2Zn", "space_group": "Cm", "property": "plasma frequency and Fermi velocity", "method": {"name": "r²SCAN", "program": "The DFT code and BoltzTraP2 26.3.1", "known_error": "In our tests on 28 metals, its plasma frequencies missed the measured ones by 13% in the median and were mostly too high, most of all in the magnets Fe and FeSn, at 1.7 and 2.6 times the measured."}, "notes": ["BoltzTraP2 interpolated the bands from 1113 irreducible k-points. The sums over the Fermi surface are at 300 K, without spin–orbit coupling. The plasma frequency is Drude's, unscreened. All electrons are taken to have one mean free path λ, which isn't calculated. Correlations that make electrons heavier are left out."], "structure": {"cell": {"a": 8.796, "b": 2.724, "c": 4.471, "beta": 100.41}, "sites": [["Ni", "2a", 0, 0, 0], ["Ir", "2a", 0.2534, 0, 0.7219], ["Ir", "2a", 0.5068, 0, 0.5096], ["Zn", "2a", 0.7511, 0, 0.2146]], "relaxed_in": "r²SCAN", "starting_structure": "a calculated one from the Alexandria database"}, "values": {"plasma_frequency_eV": 4.41, "rms_fermi_velocity_1e5_m_per_s": 3.98, "resistivity_times_mean_free_path_1e-16_ohm_m2": 10.7, "lowest_plasma_frequency_eV": 3.25, "highest_plasma_frequency_eV": 5.54, "resistivity_times_mean_free_path_along_best_axis_1e-16_ohm_m2": 7.28, "resistivity_times_mean_free_path_along_worst_axis_1e-16_ohm_m2": 17.0}, "ground_state": {"method": "r²SCAN", "program": "dft", "energy_above_hull_meV_per_atom": 44, "magnetic_order": "none"}, "notes_on_the_results": {"notes": ["The plasma frequency is 5.54 eV along b, 4.13 at 13° from c and 3.25 at 13° from the normal to the bc plane, with a root mean square of 4.41. On their own k-mesh, these sums have 0.62 states per eV and atom at the Fermi level.", "The resistivity times λ is 7.28 × 10⁻¹⁶ Ω m² along b, 11.9 at 17° from c and 17.0 at 17° from the normal to the bc plane, with a harmonic mean of 10.7."]}, "run_times": {"this_property": ["r²SCAN single point with band energies, 2 runs (4 atoms, 960 k-points): 28 s (bands at 320 k-points) and 40 s (bands at 414 k-points) on 4 vCPUs (Intel Xeon).", "r²SCAN single point with band energies (4 atoms, 960 k-points, bands at 1,113 k-points): 29 s on 16 vCPUs (Intel Xeon).", "BoltzTraP2, band interpolation and Boltzmann transport, 2 runs (4 atoms, 5 bands): 6 s (414 irreducible k-points) and 9 s (1,113 irreducible k-points) on 4 vCPUs (AMD EPYC).", "Together these used 13 vCPU-minutes."]}}